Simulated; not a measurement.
{"formula": "Mn3RhS6", "space_group": "R-3", "property": "plasma frequency and Fermi velocity", "method": {"name": "r²SCAN", "program": "The DFT code and BoltzTraP2 26.3.1", "known_error": "In our tests on 28 metals, its plasma frequencies missed the measured ones by 13% in the median and were mostly too high, most of all in the magnets Fe and FeSn, at 1.7 and 2.6 times the measured."}, "notes": ["BoltzTraP2 interpolated the bands from 6722 irreducible k-points. The sums over the Fermi surface are at 300 K, without spin–orbit coupling, averaged over magnetic domains. The plasma frequency is Drude's, unscreened. All electrons are taken to have one mean free path λ, which isn't calculated. Correlations that make electrons heavier are left out.", "These are the figures of the magnetic order that is given, and can change much with that order.", "The remaining notes are on the crystal's structure and ground state.", "Without a U, r²SCAN can turn an insulating sulfide or selenide with moments into a metal, as r²SCAN did GaV₄S₈ in our tests, though most such metals had no gap in HSE06 either.", "r²SCAN can give a metal moments that are too large, or that the real one lacks, and can choose the wrong order."], "caution": "The crystal's structure or ground state is in some doubt; see the notes after the results.", "values": {"plasma_frequency_eV": 1.41, "rms_fermi_velocity_1e5_m_per_s": 1.84, "resistivity_times_mean_free_path_1e-16_ohm_m2": 51.1, "lowest_plasma_frequency_eV": 1.35, "highest_plasma_frequency_eV": 1.53, "resistivity_times_mean_free_path_along_best_axis_1e-16_ohm_m2": 45.3, "resistivity_times_mean_free_path_along_worst_axis_1e-16_ohm_m2": 54.7}, "structure": {"cell": {"a": 6.02, "c": 16.695}, "sites": [["Mn", "3a", 0, 0, 0], ["Mn", "6c", 0, 0, 0.3256], ["Rh", "3b", 0, 0, 0.5], ["S", "18f", -0.0129, 0.3363, 0.7473]], "relaxed_in": "r²SCAN", "starting_structure": "a calculated one from the Alexandria database"}, "ground_state": {"method": "r²SCAN", "program": "dft", "energy_above_hull_meV_per_atom": 85, "magnetic_order": "antiferromagnetic", "kind_of_order_is_decided_in_this_method": false}, "notes_on_the_results": {"notes": ["The plasma frequency is 1.35 eV in the ab plane and 1.53 along c, with a root mean square of 1.41. On their own k-mesh, these sums have 0.39 states per eV and atom at the Fermi level.", "The resistivity times λ is 54.7 × 10⁻¹⁶ Ω m² in the ab plane and 45.3 along c, with a harmonic mean of 51.1.", "The remaining notes are on the crystal's structure and ground state.", "The magnetic order is undecided, since the lowest states are too close to rank with confidence.", "In its magnetic order, a distortion strains the crystal by up to 1.5%, which is averaged out in the structure that is given."]}, "run_times": {"this_property": ["r²SCAN single point with band energies, 28 runs (20 atoms, 256 k-points, spin-polarised): from 62 s (bands at 114 k-points) to 2.4 min (bands at 442 k-points) on 16 vCPUs (AMD EPYC), summing to 47 min.", "BoltzTraP2, band interpolation and Boltzmann transport, 4 runs (20 atoms, 12 bands): from 3 s (114 irreducible k-points) to 23 s (2,422 irreducible k-points) on 4 vCPUs (AMD EPYC), summing to 36 s.", "BoltzTraP2, band interpolation and Boltzmann transport (20 atoms, 12 bands, 6,722 irreducible k-points): 97 s on 32 vCPUs (Intel Xeon).", "Together these used 14 vCPU-hours."]}}